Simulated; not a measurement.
{"formula": "Mo2N", "space_group": "Pbcn", "property": "relaxed structure and formation energy", "method": {"name": "r²SCAN", "program": "dft", "known_error": "On compounds other than oxides and halides in our tests, it missed measured formation enthalpies by 0.06 eV per atom and volumes by 1.6% on average. Its competing phases and elements may have used any of our builds. Put on one zero, their energies agreed within 0.13 meV per atom in nine of ten, but about one magnetic run in fifty ended in another state."}, "notes": ["A learned potential took the relaxation's first steps, and DFT finished it. No distortion of lower symmetry was looked for, except any that an order of spins or orbitals brings, so the crystal may be unstable against one.", "The hull is built from a list of measured and predicted phases of these elements, in the same method. Most of those were relaxed by a learned potential and then loosely by DFT, which in a few left the potential's cell as it was.", "In our tests the cohesive energies of 22 transition metals missed by 0.4 eV per atom on average, and a compound carries its elements' errors in proportion.", "The states at the Fermi level are averaged over about 0.1 eV.", "The formation energy is relative to bcc Mo and N₂ molecules."], "values": {"formation_energy_eV_per_atom": -0.318, "energy_above_hull_meV_per_atom": 45, "cohesive_energy_eV_per_atom": 5.67, "band_gap_eV": 0.0, "states_at_fermi_level_per_eV_per_atom": 0.62, "unenhanced_sommerfeld_coefficient_mJ_per_K2_per_mol_of_atoms": 1.47, "density_g_per_cm3": 9.36, "volume_Å3_per_atom": 12.17, "magnetic_order": "none", "dimensions_of_bonding": 3, "is_polar": false, "nearest_neighbours_Å": {"Mo–N": 2.05}, "neighbours": {"Mo": "3 N (1 at 2.05, 1 at 2.11 and 1 at 2.13 Å) and 12 Mo at 2.86 to 3.11 Å", "N": "6 Mo (2 at 2.05, 2 at 2.11 and 2 at 2.13 Å) [NMo₆ octahedron, angles 86 to 94°]"}, "lowest_mixture_of_other_formulas": [{"formula": "Mo5N6", "space_group": "P6_3/mcm", "share_of_atoms": 0.611, "formation_energy_eV_per_atom": -0.595, "structure_is_by_analogy": true}, {"formula": "Mo", "share_of_atoms": 0.389}], "energy_above_that_mixture_meV_per_atom": 45}, "measured": ["Measured on Mo2N (phase not stated): band gap 0 eV (a metal, no gap).", "Measured on Mo2N (phase not stated): density 9.46 g/cm³.", "Measured on Mo2N (cubic, Fm-3m): density 9.46 g/cm³ (298 K).", "Measured on Mo2N (phase not stated): formation enthalpy -19.5 kcal/mol, or -0.2819 eV/atom (298 K).", "Measured on Mo2N (phase not stated): formation enthalpy -19.5 kcal/mol (298.15 K, combustion calorimetry).", "Measured on Mo2N (I41/amd): volume 11.76 Å³/atom (diffraction)."], "structure": {"cell": {"a": 4.871, "b": 5.965, "c": 5.027}, "sites": [["Mo", "8d", 0.2459, 0.1358, 0.0951], ["N", "4c", 0, 0.3819, 0.25]], "relaxed_in": "r²SCAN", "before_relaxation": {"source": "a calculated one from the Alexandria database", "space_group": "Pbcn", "cell": {"a": 4.898, "b": 5.994, "c": 5.073}, "sites": [["Mo", "8d", 0.2457, 0.1335, 0.0936], ["N", "4c", 0, 0.3802, 0.25]]}}, "notes_on_the_results": {"notes": ["Through its 3 N, Mo shares an edge with 1 Mo, and corners with 13 Mo (Mo–N–Mo 86 to 179°).", "Another structure of this formula, one built by analogy with a form of Tc₂N, in space group P6_3/mmc, lies 26 meV per atom below the crystal. That structure has a formation energy of −0.344 eV per atom and 12.0 Å³ per atom, and is listed with 6 atoms in its primitive cell. On its own mesh of k-points, that structure's gap is zero in r²SCAN.", "Another structure of this formula, a measured one (COD 1541975) in space group I4_1/amd, is level with the crystal, and its volume is about 2% smaller.", "No lower state came from starting with parallel spins."]}, "run_times": {"relaxation_and_ground_state": ["The learned potential PET-MAD, first guess at the structure, which DFT may not use (12 atoms): 11 s on 4 vCPUs (Intel Xeon).", "r²SCAN single point, 5 runs (12 atoms): from 6 s (200 k-points, light settings) to 15 s (588 k-points) on 4 vCPUs (AMD EPYC), summing to 55 s.", "r²SCAN relaxation, 2 runs (12 atoms): 13 s (588 k-points, 5 steps) and 14 s (256 k-points, 7 steps) on 16 vCPUs.", "r²SCAN single point with band energies (12 atoms, 300 k-points, bands at 270 k-points): 10 s on 16 vCPUs (AMD EPYC).", "Together these used 14 vCPU-minutes."]}}